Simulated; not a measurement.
{"formula": "ScAlO3", "space_group": "Pnma", "property": "formation and cohesive energy", "units": {"formation energy": "eV per atom", "cohesive energy": "eV per atom"}, "notes": ["The measured volume is a single paper's, mostly at room temperature, and other papers' can differ from it by 1 or 2%.", "These energies are for 0 K, without zero-point motion, and without spin–orbit coupling unless their method names it.", "The starting structure is a measured one from the Crystallography Open Database, with 20 atoms in the primitive cell.", "A method without structure_from relaxed the crystal itself. Its time sums all of its runs on this crystal, with any search of magnetic orders. A method with structure_from starts from that ground state, whose runs its time leaves out, and so does one with relaxed_again_from, which then relaxes the crystal by its own method. Runs on elements and free atoms, which many crystals share, are mostly left out too. Machines differ, so like runs' times can differ severalfold. K-points are counted before symmetry."], "calculated": {"the local density approximation": [{"method": "LDA", "program": "our DFT code", "notes": ["Its PAW files were made for PBE, and in tests two programs' LDA formation energies typically differed by 0.01 eV per atom, and by 0.02 in oxides."], "values": {"formation energy": -3.676}, "volume_above_measured_percent": -3.4, "vCPU_hours": 0.071, "longest_run": "Our DFT code, LDA relaxation (20 atoms, 72 k-points, 6 steps): 20 s on 4 vCPUs (AMD EPYC)"}], "GGAs": [{"method": "BLYP", "program": "our DFT code", "values": {"formation energy": -3.388}, "volume_above_measured_percent": 4.9, "vCPU_hours": 0.083, "longest_run": "Our DFT code, BLYP relaxation (20 atoms, 72 k-points, 8 steps): 27 s on 4 vCPUs (AMD EPYC)"}, {"method": "PBE", "program": "our DFT code", "values": {"formation energy": -3.232}, "volume_above_measured_percent": 2.6, "vCPU_hours": 0.07, "longest_run": "Our DFT code, PBE relaxation (20 atoms, 72 k-points, 8 steps): 30 s on 4 vCPUs (AMD EPYC)"}, {"method": "PBEsol", "program": "our DFT code", "values": {"formation energy": -3.359}, "volume_above_measured_percent": -0.4, "vCPU_hours": 0.066, "longest_run": "Our DFT code, PBEsol relaxation (20 atoms, 72 k-points, 7 steps): 24 s on 4 vCPUs (AMD EPYC)"}, {"method": "revPBE", "program": "our DFT code", "values": {"formation energy": -3.052}, "volume_above_measured_percent": 4.5, "vCPU_hours": 0.073, "longest_run": "Our DFT code, revPBE relaxation (20 atoms, 72 k-points, 8 steps): 27 s on 4 vCPUs (AMD EPYC)", "notes_on_the_results": {"notes": ["Its formation energy is from hcp Sc (space group P6_3/mmc, ferromagnetic in revPBE, unlike the real metal), fcc Al (space group Fm-3m) and O₂ molecules."]}}, {"method": "RPBE", "program": "our DFT code", "values": {"formation energy": -3.028}, "volume_above_measured_percent": 5.2, "vCPU_hours": 0.086, "longest_run": "Our DFT code, RPBE relaxation (20 atoms, 72 k-points, 8 steps): 27 s on 4 vCPUs (AMD EPYC)", "notes_on_the_results": {"notes": ["Its formation energy is from hcp Sc (space group P6_3/mmc, ferromagnetic in RPBE, unlike the real metal), fcc Al (space group Fm-3m) and O₂ molecules."]}}], "GGAs with dispersion forces": [{"method": "BEEF-vdW", "program": "VASP 6.6.1", "values": {"formation energy": -3.277}, "volume_above_measured_percent": 3.2, "notes_on_the_results": {"notes": ["Its formation energy is from hcp Sc (space group P6_3/mmc, ferromagnetic in BEEF-vdW, unlike the real metal), fcc Al (space group Fm-3m) and O₂ molecules."]}}, {"method": "optB86b-vdW", "program": "VASP 6.6.1", "values": {"formation energy": -3.495}, "volume_above_measured_percent": 0.8}, {"method": "optB88-vdW", "program": "VASP 6.6.1", "values": {"formation energy": -3.59}, "volume_above_measured_percent": 1.4}, {"method": "PBE+D3", "program": "our DFT code", "values": {"formation energy": -3.342}, "volume_above_measured_percent": 0.4, "vCPU_hours": 0.067, "longest_run": "Our DFT code, PBE+D3 relaxation (20 atoms, 72 k-points, 6 steps): 23 s on 4 vCPUs (AMD EPYC)"}, {"method": "rev-vdW-DF2", "program": "VASP 6.6.1", "values": {"formation energy": -3.479}, "volume_above_measured_percent": 0.9}, {"method": "revPBE+D3", "program": "our DFT code", "values": {"formation energy": -3.272}, "volume_above_measured_percent": 0.1, "vCPU_hours": 0.072, "longest_run": "Our DFT code, revPBE+D3 relaxation (20 atoms, 72 k-points, 7 steps): 25 s on 4 vCPUs (AMD EPYC)"}, {"method": "rVV10", "program": "VASP 6.6.1", "values": {"formation energy": -3.466}, "volume_above_measured_percent": 3.4}, {"method": "vdW-DF-cx", "program": "VASP 6.6.1", "values": {"formation energy": -3.446}, "volume_above_measured_percent": 0.2}, {"method": "vdW-DF2", "program": "VASP 6.6.1", "values": {"formation energy": -3.586}, "volume_above_measured_percent": 6.3}, {"method": "vdW-DF3-opt2", "program": "VASP 6.6.1", "values": {"formation energy": -3.519}, "volume_above_measured_percent": 0.5}], "meta-GGAs": [{"method": "LAK", "program": "VASP 6.6.1", "values": {"formation energy": -3.536}, "volume_above_measured_percent": 1.3, "notes_on_the_results": {"notes": ["Its formation energy is from hcp Sc (space group P6_3/mmc, ferromagnetic in LAK, unlike the real metal), fcc Al (space group Fm-3m) and O₂ molecules."]}}, {"method": "MS2", "program": "VASP 6.6.1", "values": {"formation energy": -3.413}, "volume_above_measured_percent": -0.4, "notes_on_the_results": {"notes": ["Its formation energy is from hcp Sc (space group P6_3/mmc, ferromagnetic in MS2, unlike the real metal), fcc Al (space group Fm-3m) and O₂ molecules."]}}, {"method": "revTPSS", "program": "VASP 6.6.1", "notes": ["In our tests this functional took one or more elements, which it isn't run on, to energies that seem too low by over 0.1 eV per atom. A compound could do the same."], "values": {"formation energy": -3.356}, "volume_above_measured_percent": 0.7}, {"method": "r²SCAN", "program": "our DFT code", "values": {"formation energy": -3.569, "cohesive energy": 6.8}, "volume_above_measured_percent": -0.2, "vCPU_hours": 0.19, "longest_run": "Our DFT code, r²SCAN single point (20 atoms, 72 k-points, spin-polarised): 29 s on 4 vCPUs (AMD EPYC)", "notes_on_the_results": {"notes": ["Its formation energy is from hcp Sc (space group P6_3/mmc, ferromagnetic in r²SCAN, unlike the real metal; the moments lower it by about 40 meV per atom), fcc Al (space group Fm-3m) and O₂ molecules."]}}, {"method": "r²SCAN", "program": "VASP 6.6.1", "values": {"formation energy": -3.583, "cohesive energy": 6.79}, "volume_above_measured_percent": -0.3, "notes_on_the_results": {"notes": ["Its formation energy is from hcp Sc (space group P6_3/mmc, ferromagnetic in r²SCAN, unlike the real metal; the moments lower it by about 40 meV per atom), fcc Al (space group Fm-3m) and O₂ molecules."]}}, {"method": "r²SCAN+D3", "program": "our DFT code", "values": {"formation energy": -3.625}, "volume_above_measured_percent": -1.1, "vCPU_hours": 0.16, "longest_run": "Our DFT code, r²SCAN+D3 single point (20 atoms, 72 k-points, spin-polarised): 25 s on 4 vCPUs (AMD EPYC)", "notes_on_the_results": {"notes": ["Its formation energy is from hcp Sc (space group P6_3/mmc, ferromagnetic in r²SCAN+D3, unlike the real metal; the moments lower it by about 40 meV per atom), fcc Al (space group Fm-3m) and O₂ molecules."]}}, {"method": "r²SCAN+D4", "program": "our DFT code", "values": {"formation energy": -3.634}, "volume_above_measured_percent": -0.9, "vCPU_hours": 0.12, "longest_run": "Our DFT code, r²SCAN+D4 single point (20 atoms, 72 k-points, spin-polarised): 25 s on 4 vCPUs (AMD EPYC)", "notes_on_the_results": {"notes": ["Its formation energy is from hcp Sc (space group P6_3/mmc, ferromagnetic in r²SCAN+D4, unlike the real metal; the moments lower it by about 40 meV per atom), fcc Al (space group Fm-3m) and O₂ molecules."]}}, {"method": "r²SCAN+rVV10", "program": "our DFT code", "values": {"formation energy": -3.639, "cohesive energy": 6.94}, "volume_above_measured_percent": -0.8, "vCPU_hours": 0.17, "longest_run": "Our DFT code, r²SCAN+rVV10 single point (20 atoms, 72 k-points, spin-polarised): 31 s on 4 vCPUs (AMD EPYC)", "notes_on_the_results": {"notes": ["Its formation energy is from hcp Sc (space group P6_3/mmc, ferromagnetic in r²SCAN+rVV10, unlike the real metal; the moments lower it by about 40 meV per atom), fcc Al (space group Fm-3m) and O₂ molecules."]}}, {"method": "SCAN", "program": "VASP 6.6.1", "values": {"formation energy": -3.622}, "volume_above_measured_percent": -0.8, "notes_on_the_results": {"notes": ["Its formation energy is from hcp Sc (space group P6_3/mmc, ferromagnetic in SCAN, unlike the real metal), fcc Al (space group Fm-3m) and O₂ molecules."]}}], "hybrid functionals": [{"method": "B3LYP", "program": "our DFT code", "values": {"formation energy": -3.599}, "volume_above_measured_percent": 1.7, "vCPU_hours": 1.1, "longest_run": "Our DFT code, B3LYP relaxation (20 atoms, 24 k-points, 6 steps): 2.2 min on 16 vCPUs (Intel Xeon)", "notes_on_the_results": {"notes": ["Its formation energy is from hcp Sc (space group P6_3/mmc, ferromagnetic in the lowest state that our search found in B3LYP, unlike the real metal), fcc Al (space group Fm-3m) and O₂ molecules."]}}, {"method": "HSE06", "program": "our DFT code", "values": {"formation energy": -3.419}, "volume_above_measured_percent": -0.5, "vCPU_hours": 0.71, "longest_run": "Our DFT code, HSE06 relaxation (20 atoms, 24 k-points, 5 steps): 66 s on 16 vCPUs (AMD EPYC)", "notes_on_the_results": {"notes": ["Its formation energy is from hcp Sc (space group P6_3/mmc, ferromagnetic in the lowest state that our search found in HSE06, unlike the real metal; the moments lower it by about 60 meV per atom), fcc Al (space group Fm-3m) and O₂ molecules."]}}, {"method": "HSE06+D3", "program": "our DFT code", "values": {"formation energy": -3.532}, "volume_above_measured_percent": -2.9, "vCPU_hours": 0.81, "longest_run": "Our DFT code, HSE06+D3 relaxation (20 atoms, 24 k-points, 6 steps): 99 s on 16 vCPUs (AMD EPYC)", "notes_on_the_results": {"notes": ["Its formation energy is from hcp Sc (space group P6_3/mmc, ferromagnetic in the lowest state that our search found in HSE06+D3, unlike the real metal; the moments lower it by about 60 meV per atom), fcc Al (space group Fm-3m) and O₂ molecules."]}}, {"method": "HSEsol", "program": "our DFT code", "values": {"formation energy": -3.54}, "volume_above_measured_percent": -2.5, "vCPU_hours": 0.87, "longest_run": "Our DFT code, HSEsol relaxation (20 atoms, 24 k-points, 5 steps): 1.9 min on 16 vCPUs (AMD EPYC)", "notes_on_the_results": {"notes": ["Its formation energy is from hcp Sc (space group P6_3/mmc, ferromagnetic in the lowest state that our search found in HSEsol, unlike the real metal), fcc Al (space group Fm-3m) and O₂ molecules."]}}, {"method": "PBE0", "program": "our DFT code", "values": {"formation energy": -3.436}, "volume_above_measured_percent": -0.5, "vCPU_hours": 0.89, "longest_run": "Our DFT code, PBE0 relaxation (20 atoms, 24 k-points, 5 steps): 1.7 min on 16 vCPUs (Intel Xeon)", "notes_on_the_results": {"notes": ["Its formation energy is from hcp Sc (space group P6_3/mmc, ferromagnetic in the lowest state that our search found in PBE0, unlike the real metal), fcc Al (space group Fm-3m) and O₂ molecules."]}}, {"method": "r²SCAN0", "program": "our DFT code", "values": {"formation energy": -3.658}, "volume_above_measured_percent": -1.9, "vCPU_hours": 2.4, "longest_run": "Our DFT code, r²SCAN0 relaxation (20 atoms, 24 k-points, 6 steps): 8.0 min on 16 vCPUs (Intel Xeon)", "notes_on_the_results": {"notes": ["Its formation energy is from hcp Sc (space group P6_3/mmc, ferromagnetic in the lowest state that our search found in r²SCAN0, unlike the real metal), fcc Al (space group Fm-3m) and O₂ molecules."]}}, {"method": "r²SCANh", "program": "our DFT code", "values": {"formation energy": -3.606}, "volume_above_measured_percent": -0.9, "vCPU_hours": 0.65, "longest_run": "Our DFT code, r²SCANh relaxation (20 atoms, 24 k-points, 4 steps): 72 s on 16 vCPUs (AMD EPYC)", "notes_on_the_results": {"notes": ["Its formation energy is from hcp Sc (space group P6_3/mmc, ferromagnetic in the lowest state that our search found in r²SCANh, unlike the real metal; the moments lower it by about 75 meV per atom), fcc Al (space group Fm-3m) and O₂ molecules."]}}]}, "without_a_value": [{"methods": ["AM05 in VASP"], "why": "It ran, and gave no value of this that we count. Its report says: Elemental O couldn't be calculated in AM05, so there is no formation energy."}, {"methods": ["OFR2 in VASP"], "why": "Our set-up doesn't run it."}]}